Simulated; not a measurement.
{"formula": "PrOs2B2", "space_group": "Fddd", "property": "orbital make-up of the electronic states", "method": {"name": "r²SCAN, with Löwdin's projections of the states", "program": "our DFT code", "known_error": "In our tests on 61 crystals, our DFT code and VASP agreed within 0.05 eV on a centre and 1 point on a share nine times in ten, but another choice of orbitals often changes a share by 10 to 60% of itself, and typically moves a centre by 0.1 eV, or by 0.3 for an early metal's d and 0.7 for a metal's p."}, "notes": ["Our DFT code projects the states on free atoms' orbitals, made orthogonal by Löwdin's method, and our own script averages over energy, so counts and shares are approximate.", "A shell's centre is the mean energy of the middle 80% of its filled states, over all its element's atoms, and its marks are the means around their 10% and 90% points. Its count includes its share of the bonds, so a formally empty shell has one too.", "Energies are from the Fermi level, and states are counted down to −12 eV, or −17 for Pr 5d and B 2p. A shell may have gaps between its marks, so its centre is a mean and needn't be a level. Weight in a distant band can pull a mark far out, and the centre too.", "Densities of states are of both spins, and are converged to about 5%, except beside narrow peaks and in dips. Those at the Fermi level are averaged over about 0.1 eV, so beside a steep edge they take in its tail.", "The rest of the states lies in shells that aren't named, such as most elements' outer s, or in no orbital, as between the atoms. Most metals' empty p shells aren't projected on, so their neighbours' counts and shares take in part of that weight.", "The d shell of Pr is wide enough to take in part of the neighbours' states, so its weight in the filled states and at the Fermi level can be too high.", "These states are calculated without spin–orbit coupling, which would split Os 5d.", "The remaining notes are on the crystal's structure and ground state.", "Pr is calculated as trivalent, with its 4f electrons held in the core, so their moment and levels are left out. Its PAW file is pslibrary's, regenerated with an added f projector that was set by agreement with VASP.", "The ground state's values with spin–orbit coupling are our DFT code's without it, plus the changes that VASP finds in r²SCAN, since our DFT code can't add it with our PAW files that hold 4f electrons in the core."], "structure": {"origin_choice": 2, "cell": {"a": 6.591, "b": 9.169, "c": 10.071}, "sites": [["Pr", "8a", 0.125, 0.125, 0.125], ["Os", "16g", 0.125, 0.125, 0.4886], ["B", "16f", 0.125, 0.4414, 0.125]], "relaxed_in": "r²SCAN", "starting_structure": "a calculated one from the Materials Project"}, "values": {"filled_shells": {"Pr 5d": {"electrons_per_atom": 2.0, "centre_eV": -2.71, "lower_mark_eV": -7.1, "upper_mark_eV": -0.6}, "Os 5d": {"electrons_per_atom": 6.9, "centre_eV": -2.83, "lower_mark_eV": -6.1, "upper_mark_eV": -0.6}, "B 2p": {"electrons_per_atom": 2.5, "centre_eV": -3.57, "lower_mark_eV": -5.7, "upper_mark_eV": -1.4}}, "states_at_the_fermi_level_per_eV_per_atom": 0.36, "mean_states_per_eV_per_atom_in_ranges_from_the_fermi_level": {"−1.5 to 0 eV": 0.69, "−0.3 to 0 eV": 0.5, "0 to 0.3 eV": 0.3, "0 to 1.5 eV": 0.33}, "shares_at_the_fermi_level_percent": {"Os 5d": 66, "B 2p": 13, "Pr 5d": 12, "the rest": 9}, "states_at_the_fermi_level_per_eV_per_atom_of_its_element": {"Pr 5d": 0.22, "Os 5d": 0.59, "B 2p": 0.12}}, "ground_state": {"method": "r²SCAN", "program": "our DFT code", "energy_above_hull_meV_per_atom": 0, "magnetic_order_without_4f_moments": "none"}, "notes_on_the_results": {"notes": ["Within 1.5 eV of the Fermi level the density of states, per eV and atom and averaged over about 0.1 eV, is highest (1.01) at the lower end of that range. Within 1.5 eV of the Fermi level it is lowest (0.23) at +0.60 eV."]}, "run_times": {"this_property": ["Our DFT code, r²SCAN single point with density of states (10 atoms, 8×8×8 k-mesh, 14×14×14 k-mesh for the density of states): 22 s on 16 vCPUs (AMD EPYC)."]}}